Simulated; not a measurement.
{"series": "Ions by the loss of H from GeH2Fₙ, in the gas", "what_changes": "the number of F ligands, n", "about": "These values are gathered from the members' own records, and the series may have further members that aren't given here. A pair of members is compared in the methods that have both. The methods disagree on it if two put it in opposite orders, each by more than any stated margin, and it's otherwise too close to tell if one is within that margin. Signs are counted likewise. A percentage is null where the mean size is within the margin. Agreement between methods doesn't show that they're right.", "quantities": [{"quantity": "the threshold at 0 K of dissociative attachment, with the electron on what is lost, in eV", "methods_and_checks": ["A threshold is the least energy that an electron has to bring for the parts at rest, with no barrier or resonance calculated, and a negative one means that the step gives out energy. Single points in PySCF, in a triple-zeta basis with diffuse functions (quadruple zeta for CCSD(T)), on ωB97X-D3(BJ) structures, with a shared spin–orbit shift and, unless the value is vertical, zero-point energy. A member may never have been made. Each ion has the lowest form that any start reached. Other isomers weren't searched for, and may lie lower. Thresholds of attachment aren't checked against measurements."], "members": [{"member": "e⁻ + GeH2 → GeH + H⁻", "ωB97M-V": 2.14, "PBE0-D3(BJ)": 2.23, "r²SCAN-D4": 2.17, "B2GP-PLYP-D3(BJ)": 2.33, "CCSD(T)": 2.2}, {"member": "e⁻ + GeH2F → GeHF + H⁻", "ωB97M-V": 1.0, "PBE0-D3(BJ)": 1.28, "r²SCAN-D4": 1.31, "B2GP-PLYP-D3(BJ)": 1.3, "CCSD(T)": 1.12}, {"member": "e⁻ + GeH2F2 → GeHF2 + H⁻", "ωB97M-V": 2.73, "PBE0-D3(BJ)": 2.81, "r²SCAN-D4": 2.71, "B2GP-PLYP-D3(BJ)": 2.98, "CCSD(T)": 2.9}], "agreement": {"margin": 0.05, "all methods": {"on_each_member's_sign": {"agree": 3, "disagree": 0}, "on_each_pair's_order": {"agree": 3, "disagree": 0}}, "PBE0-D3(BJ) against ωB97M-V": {"on_each_member's_sign": {"agree": 3, "disagree": 0}, "on_each_pair's_order": {"agree": 3, "disagree": 0}, "mean_difference": 0.15, "mean_absolute_difference_as_percent_of_the_mean_size": 7.7, "mean_absolute_difference_in_changes_between_members_as_percent_of_their_mean_size": 11.6}, "r²SCAN-D4 against ωB97M-V": {"on_each_member's_sign": {"agree": 3, "disagree": 0}, "on_each_pair's_order": {"agree": 3, "disagree": 0}, "mean_difference": 0.107, "mean_absolute_difference_as_percent_of_the_mean_size": 6.1, "mean_absolute_difference_in_changes_between_members_as_percent_of_their_mean_size": 19.1}, "B2GP-PLYP-D3(BJ) against ωB97M-V": {"on_each_member's_sign": {"agree": 3, "disagree": 0}, "on_each_pair's_order": {"agree": 3, "disagree": 0}, "mean_difference": 0.247, "mean_absolute_difference_as_percent_of_the_mean_size": 12.6, "mean_absolute_difference_in_changes_between_members_as_percent_of_their_mean_size": 6.4}, "CCSD(T) against ωB97M-V": {"on_each_member's_sign": {"agree": 3, "disagree": 0}, "on_each_pair's_order": {"agree": 3, "disagree": 0}, "mean_difference": 0.117, "mean_absolute_difference_as_percent_of_the_mean_size": 6.0, "mean_absolute_difference_in_changes_between_members_as_percent_of_their_mean_size": 6.4}}}, {"quantity": "the threshold at 0 K of dissociative ionisation, in eV", "methods_and_checks": ["A threshold is the least energy that an electron has to bring for the parts at rest, with no barrier or resonance calculated, and a negative one means that the step gives out energy. Single points in PySCF, in a triple-zeta basis with diffuse functions (quadruple zeta for CCSD(T)), on ωB97X-D3(BJ) structures, with a shared spin–orbit shift and, unless the value is vertical, zero-point energy. A member may never have been made. Each ion has the lowest form that any start reached. Other isomers weren't searched for, and may lie lower. The check that follows covers only the members that are marked as within it. On 16 measured thresholds of dissociative ionisation (of halomethanes, three hydrides and three carbonyls), ωB97M-V is off by a mean of 0.25 eV (2.1%), which passes the limit of 3% that was set beforehand, as do its trends."], "members": [{"member": "e⁻ + GeH2 → GeH⁺ + H + 2 e⁻", "ωB97M-V": 10.58, "PBE0-D3(BJ)": 10.65, "r²SCAN-D4": 10.84, "B2GP-PLYP-D3(BJ)": 10.57, "CCSD(T)": 10.69}, {"member": "e⁻ + GeH2F → GeHF⁺ + H + 2 e⁻", "ωB97M-V": 11.5, "PBE0-D3(BJ)": 11.52, "r²SCAN-D4": 11.6, "B2GP-PLYP-D3(BJ)": 11.49, "CCSD(T)": 11.65}, {"member": "e⁻ + GeH2F2 → GeHF2⁺ + H + 2 e⁻", "ωB97M-V": 12.45, "PBE0-D3(BJ)": 12.42, "r²SCAN-D4": 12.48, "B2GP-PLYP-D3(BJ)": 12.44, "CCSD(T)": 12.54}], "agreement": {"margin": 0.05, "all methods": {"on_each_member's_sign": {"agree": 3, "disagree": 0}, "on_each_pair's_order": {"agree": 3, "disagree": 0}}, "PBE0-D3(BJ) against ωB97M-V": {"on_each_member's_sign": {"agree": 3, "disagree": 0}, "on_each_pair's_order": {"agree": 3, "disagree": 0}, "mean_difference": 0.02, "mean_absolute_difference_as_percent_of_the_mean_size": 0.3, "mean_absolute_difference_in_changes_between_members_as_percent_of_their_mean_size": 5.3}, "r²SCAN-D4 against ωB97M-V": {"on_each_member's_sign": {"agree": 3, "disagree": 0}, "on_each_pair's_order": {"agree": 3, "disagree": 0}, "mean_difference": 0.13, "mean_absolute_difference_as_percent_of_the_mean_size": 1.1, "mean_absolute_difference_in_changes_between_members_as_percent_of_their_mean_size": 12.3}, "B2GP-PLYP-D3(BJ) against ωB97M-V": {"on_each_member's_sign": {"agree": 3, "disagree": 0}, "on_each_pair's_order": {"agree": 3, "disagree": 0}, "mean_difference": -0.01, "mean_absolute_difference_as_percent_of_the_mean_size": 0.1, "mean_absolute_difference_in_changes_between_members_as_percent_of_their_mean_size": 0.0}, "CCSD(T) against ωB97M-V": {"on_each_member's_sign": {"agree": 3, "disagree": 0}, "on_each_pair's_order": {"agree": 3, "disagree": 0}, "mean_difference": 0.117, "mean_absolute_difference_as_percent_of_the_mean_size": 1.0, "mean_absolute_difference_in_changes_between_members_as_percent_of_their_mean_size": 3.2}}}, {"quantity": "the threshold at 0 K of dissociative attachment, with the electron on what remains, in eV", "methods_and_checks": ["A threshold is the least energy that an electron has to bring for the parts at rest, with no barrier or resonance calculated, and a negative one means that the step gives out energy. Single points in PySCF, in a triple-zeta basis with diffuse functions (quadruple zeta for CCSD(T)), on ωB97X-D3(BJ) structures, with a shared spin–orbit shift and, unless the value is vertical, zero-point energy. A member may never have been made. Each ion has the lowest form that any start reached. Other isomers weren't searched for, and may lie lower. Thresholds of attachment aren't checked against measurements."], "members": [{"member": "e⁻ + GeH2 → GeH⁻ + H", "ωB97M-V": 1.84, "PBE0-D3(BJ)": 1.59, "r²SCAN-D4": 1.5, "B2GP-PLYP-D3(BJ)": 1.76, "CCSD(T)": 1.77}, {"member": "e⁻ + GeH2F → GeHF⁻ + H", "ωB97M-V": 0.88, "PBE0-D3(BJ)": 0.84, "r²SCAN-D4": 0.88, "B2GP-PLYP-D3(BJ)": 0.91, "CCSD(T)": 0.93}, {"member": "e⁻ + GeH2F2 → GeHF2⁻ + H", "ωB97M-V": 0.83, "PBE0-D3(BJ)": 0.85, "r²SCAN-D4": 0.88, "B2GP-PLYP-D3(BJ)": 0.92, "CCSD(T)": 0.99}], "agreement": {"margin": 0.05, "all methods": {"on_each_member's_sign": {"agree": 3, "disagree": 0}, "on_each_pair's_order": {"agree": 2, "disagree": 0, "too_close_to_tell": 1}}, "PBE0-D3(BJ) against ωB97M-V": {"on_each_member's_sign": {"agree": 3, "disagree": 0}, "on_each_pair's_order": {"agree": 2, "disagree": 0, "too_close_to_tell": 1}, "mean_difference": -0.09, "mean_absolute_difference_as_percent_of_the_mean_size": 8.7, "mean_absolute_difference_in_changes_between_members_as_percent_of_their_mean_size": 26.7}, "r²SCAN-D4 against ωB97M-V": {"on_each_member's_sign": {"agree": 3, "disagree": 0}, "on_each_pair's_order": {"agree": 2, "disagree": 0, "too_close_to_tell": 1}, "mean_difference": -0.0967, "mean_absolute_difference_as_percent_of_the_mean_size": 11.0, "mean_absolute_difference_in_changes_between_members_as_percent_of_their_mean_size": 38.6}, "B2GP-PLYP-D3(BJ) against ωB97M-V": {"on_each_member's_sign": {"agree": 3, "disagree": 0}, "on_each_pair's_order": {"agree": 2, "disagree": 0, "too_close_to_tell": 1}, "mean_difference": 0.0133, "mean_absolute_difference_as_percent_of_the_mean_size": 5.6, "mean_absolute_difference_in_changes_between_members_as_percent_of_their_mean_size": 16.8}, "CCSD(T) against ωB97M-V": {"on_each_member's_sign": {"agree": 3, "disagree": 0}, "on_each_pair's_order": {"agree": 2, "disagree": 0, "too_close_to_tell": 1}, "mean_difference": 0.0467, "mean_absolute_difference_as_percent_of_the_mean_size": 7.9, "mean_absolute_difference_in_changes_between_members_as_percent_of_their_mean_size": 22.8}}}]}